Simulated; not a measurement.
{"material": "amorphous SiO₂/largely crystalline HfO₂ with an oxide layer of 50% Ba and 50% Pa", "family": "dipole layers between amorphous silica and largely crystalline hafnia", "design": {"dopant": "Ba", "codopant": "Pa", "share": 50}, "added_cations_1e14_per_cm2": {"Ba": 3.63, "Pa": 3.63}, "method": "Learned potentials made this structure. NEP89 quenched the two films, and PET-MAD relaxed them, and then, with every mass set to 25 u, melted the middle of the stack at 5000 K, held it at 3200 K for 4.5 ps, cooled it to 1400 K in 9 ps and then to 100 K, and relaxed it. r²SCAN at 500 eV (PAW, Γ point, dipole correction) then relaxed it for up to 12 steps, towards 0.12 eV/Å. Atoms tagged 0 stayed where the potentials put them, and those tagged 2 moved as one body. The undoped stacks' and crystalline oxides' values were calculated beforehand in the DFT code, with the same PAW files. A threshold shift is the vacuum step of a blank, which is the same stack with a layer of HfO₂, less this stack's.", "check_against_measurements": "This method missed its check: for six elements, differences between mean shifts were 0.32 V off, where 0.25 was allowed and predicting no change gives 0.44. That supports a large change's direction, and not its size. The other quantities are unchecked. No measured shift was compared for Ba. No measured shift was compared for Pa.", "limits": "There is no silicon channel, gate metal or fixed charge, and the layer was put at the interface by hand. The potentials have no explicit long-range electrostatics. PET-MAD's energies favour large dipoles more than r²SCAN's do, so it probably exaggerates differences between layers. The slab's free faces can set its gap. The melt's height is fixed by an assumed volume for each oxide, which the added thickness mostly repeats.", "note": "This is one small glass. Its step scatters from glass to glass by 0.6 to 1.2 V, depending on the layer, so only the mean of many is a prediction. A state's shares are as the DFT code divides it among the atoms, and another division would give other shares.", "zero_of_the_shifts": "The blank only adds HfO₂ to HfO₂, which should shift nothing, yet its vacuum step lies 0.26 ± 0.05 V from that of the stack with no layer, for an unknown cause. So the zero of these shifts is unsure by about that much, and those from the blank were mostly more negative than the measured ones.", "threshold_shift_of_all_cells_V": {"mean": -0.665, "standard_error": 0.073, "cells": 128, "mean_from_the_stack_with_no_layer": -0.401}, "r2SCAN": {"vacuum_step_hafnia_less_silica_eV": -0.342, "slab_gap_eV": 3.232, "highest_filled_state_shares": {"O": 0.91, "Si": 0.0, "Hf": 0.03, "Ba": 0.01, "Pa": 0.05}, "lowest_empty_state_shares": {"O": 0.12, "Si": 0.0, "Hf": 0.01, "Ba": 0.0, "Pa": 0.87}, "threshold_shift_V": -1.183, "largest_force_left_eV_per_angstrom": 0.105, "dopants": {"Ba": {"effective_coordination_number": 5.61, "oxygen_bond_angstrom": 2.743, "share_of_its_oxygens_on_Si": 0.5, "share_of_its_oxygens_on_Hf": 0.5}, "Pa": {"effective_coordination_number": 6.04, "oxygen_bond_angstrom": 2.206, "share_of_its_oxygens_on_Si": 0.28, "share_of_its_oxygens_on_Hf": 0.72}}, "Si_O_Si_bridges": 43, "oxygens_on_one_Si": 10, "O_O_bonds": 0}, "structure_from_the_learned_potentials": {"cell_angstrom": [10.5, 10.5, 30.0], "elements": "O Si Si O O O Si O O O O Si O Si Si O Si Si O O O Si Si O O O O O O O O O Si O O O Si Si O O O Si O O O O Si O Si O Si O O O O Si O O Si Si O O Si Si O O Si O Si O O O Hf O O Hf O O Hf O O O Hf Hf Hf O O Hf O O Hf O O Hf O O O Hf O O O O O O Hf Hf O O O O O O O O O O O Hf Hf O O O O O O Hf Hf O O Hf O O Hf Hf Hf O O O O Hf O Hf Hf Hf O O O O Ba Pa O O O Ba O O O Ba O Pa Pa O O O Ba Pa", "tags": "1101111001111010111110111011011110010100000000110000011001111100100100001221221122211221221112221111111221112112122212211121221222112222211112211111111111111111111111", "positions_angstrom": [[1.563, 2.366, 9.584], [1.661, 8.321, 9.622], [0.545, 3.571, 8.992], [9.004, 3.841, 18.818], [0.189, 4.66, 10.126], [1.375, 1.177, 12.022], [6.251, 2.918, 11.212], [4.433, 6.752, 5.405], [5.133, 9.379, 5.9], [8.492, 10.055, 11.004], [4.84, 5.488, 9.632], [10.19, 6.116, 10.676], [7.279, 5.391, 16.995], [8.955, 9.348, 7.041], [5.536, 9.71, 12.382], [5.259, 4.156, 5.46], [10.342, 5.689, 13.889], [8.116, 0.569, 12.267], [0.51, 7.509, 10.443], [5.272, 2.036, 10.213], [10.011, 5.834, 12.252], [8.358, 6.497, 8.295], [10.448, 8.672, 14.655], [7.484, 1.974, 11.74], [5.487, 3.588, 12.419], [4.256, 7.725, 7.842], [8.798, 6.45, 9.869], [9.912, 7.192, 14.355], [6.817, 6.023, 8.218], [1.266, 8.721, 15.584], [9.594, 8.492, 17.777], [9.418, 0.995, 13.125], [5.885, 0.669, 9.563], [9.848, 2.943, 8.017], [9.446, 10.3, 8.255], [6.983, 10.263, 13.09], [4.066, 5.213, 5.839], [1.124, 0.99, 10.415], [5.896, 3.523, 7.871], [5.955, 1.586, 5.945], [10.474, 4.151, 5.728], [6.244, 3.152, 6.325], [1.408, 8.662, 8.078], [2.59, 8.597, 5.837], [10.284, 9.016, 6.116], [8.441, 7.936, 7.615], [0.481, 0.555, 13.283], [10.042, 1.266, 10.201], [6.064, 0.06, 6.559], [7.864, 3.404, 6.138], [1.165, 8.214, 6.545], [2.559, 4.74, 5.391], [1.379, 4.453, 7.894], [7.444, 1.06, 9.218], [1.682, 9.929, 10.159], [1.242, 4.994, 6.342], [0.971, 6.608, 6.374], [4.414, 10.47, 13.262], [9.234, 9.844, 16.947], [8.833, 0.381, 9.629], [5.642, 10.069, 10.734], [6.914, 4.104, 10.226], [9.262, 3.897, 6.803], [3.867, 6.323, 8.632], [5.443, 8.12, 12.556], [5.434, 0.229, 8.059], [4.122, 8.143, 6.244], [2.788, 7.083, 9.662], [6.134, 4.733, 8.932], [9.126, 5.378, 7.445], [7.634, 10.082, 6.402], [3.843, 5.244, 7.438], [3.818, 2.521, 19.328], [5.492, 7.739, 22.792], [5.49, 10.462, 22.599], [0.255, 2.512, 19.132], [8.991, 7.738, 22.791], [7.243, 5.252, 24.554], [0.284, 7.574, 19.166], [8.967, 6.548, 19.113], [8.994, 10.462, 22.599], [0.24, 2.812, 24.604], [8.991, 3.959, 24.18], [8.898, 5.09, 20.507], [7.165, 2.471, 19.086], [3.74, 5.253, 24.554], [8.989, 2.488, 22.791], [3.661, 8.039, 18.417], [3.74, 8.061, 24.606], [7.241, 2.811, 24.609], [8.971, 10.443, 20.549], [0.341, 1.154, 20.913], [10.385, 0.449, 17.199], [8.992, 9.208, 24.182], [0.242, 8.06, 24.605], [0.242, 0.003, 24.556], [0.385, 3.156, 17.048], [2.087, 5.11, 20.511], [6.214, 7.678, 16.619], [2.06, 1.23, 18.896], [7.156, 6.34, 20.942], [7.477, 9.113, 20.207], [3.769, 3.821, 20.81], [0.24, 5.253, 24.554], [1.992, 3.958, 24.18], [5.263, 5.681, 16.573], [3.742, 6.318, 20.995], [1.347, 5.345, 14.389], [7.241, 0.001, 24.556], [5.439, 9.079, 18.708], [7.733, 10.056, 17.462], [8.993, 5.212, 22.596], [2.016, 6.468, 18.926], [1.992, 10.461, 22.599], [5.492, 5.213, 22.598], [5.492, 2.488, 22.793], [3.718, 4.18, 16.376], [5.492, 3.959, 24.181], [7.241, 6.624, 23.08], [0.077, 5.801, 17.033], [3.679, 9.31, 16.797], [0.299, 6.409, 20.93], [1.992, 2.487, 22.791], [5.464, 1.213, 18.945], [3.741, 2.812, 24.607], [3.741, 1.372, 23.082], [5.457, 5.169, 20.434], [7.242, 8.06, 24.608], [1.99, 5.212, 22.597], [1.992, 9.208, 24.181], [0.287, 3.902, 20.561], [3.657, 9.126, 20.376], [0.24, 6.623, 23.08], [5.492, 9.209, 24.182], [0.24, 1.372, 23.081], [1.991, 7.739, 22.789], [3.741, 0.002, 24.557], [3.75, 1.116, 20.9], [2.203, 3.808, 18.81], [1.962, 10.263, 20.403], [0.102, 9.136, 20.456], [7.24, 1.373, 23.082], [3.741, 6.624, 23.08], [5.467, 10.254, 20.393], [5.396, 3.759, 18.81], [9.225, 9.499, 15.345], [8.996, 1.4, 19.188], [7.218, 3.856, 20.578], [3.455, 2.473, 13.719], [8.918, 4.17, 16.652], [9.221, 4.674, 14.477], [0.418, 9.412, 13.255], [3.434, 6.707, 16.775], [5.827, 0.142, 16.0], [5.202, 5.868, 14.679], [1.802, 9.044, 18.606], [7.159, 1.083, 20.934], [3.429, 7.728, 14.176], [7.517, 2.598, 17.028], [1.908, 4.988, 16.791], [1.986, 0.149, 16.635], [5.249, 6.46, 18.776], [1.255, 1.07, 14.58], [3.478, 1.415, 16.208], [6.777, 5.938, 12.789], [7.196, 7.82, 18.397]]}, "structure_after_r2SCAN": {"cell_angstrom": [10.5, 10.5, 30.0], "elements": "O Si Si O O O Si O O O O Si O Si Si O Si Si O O O Si Si O O O O O O O O O Si O O O Si Si O O O Si O O O O Si O Si O Si O O O O Si O O Si Si O O Si Si O O Si O Si O O O Hf O O Hf O O Hf O O O Hf Hf Hf O O Hf O O Hf O O Hf O O O Hf O O O O O O Hf Hf O O O O O O O O O O O Hf Hf O O O O O O Hf Hf O O Hf O O Hf Hf Hf O O O O Hf O Hf Hf Hf O O O O Ba Pa O O O Ba O O O Ba O Pa Pa O O O Ba Pa", "tags": "1101111001111010111110111011011110010100000000110000011001111100100100001221221122211221221112221111111221112112122212211121221222112222211112211111111111111111111111", "positions_angstrom": [[1.586, 2.372, 9.536], [1.657, 8.326, 9.622], [0.545, 3.571, 8.992], [8.504, 3.89, 18.592], [0.205, 4.675, 10.099], [1.398, 1.261, 11.966], [6.235, 2.963, 11.183], [4.433, 6.752, 5.405], [5.133, 9.379, 5.9], [8.481, 10.116, 11.018], [4.834, 5.486, 9.63], [10.167, 6.118, 10.63], [6.901, 5.525, 16.879], [8.955, 9.348, 7.041], [5.49, 9.872, 12.422], [5.259, 4.156, 5.46], [10.053, 5.682, 13.763], [8.104, 0.655, 12.267], [0.517, 7.504, 10.452], [5.277, 2.098, 10.153], [9.862, 5.757, 12.143], [8.358, 6.497, 8.295], [10.285, 8.735, 14.413], [7.473, 2.047, 11.71], [5.424, 3.639, 12.355], [4.256, 7.725, 7.842], [8.797, 6.484, 9.84], [9.819, 7.249, 14.095], [6.817, 6.023, 8.218], [1.004, 8.809, 15.451], [9.186, 8.446, 17.418], [9.431, 1.136, 13.073], [5.885, 0.709, 9.556], [9.848, 2.943, 8.017], [9.446, 10.3, 8.255], [6.955, 10.388, 13.09], [4.066, 5.213, 5.839], [1.147, 1.006, 10.375], [5.896, 3.523, 7.871], [5.955, 1.586, 5.945], [10.474, 4.151, 5.728], [6.244, 3.152, 6.325], [1.408, 8.662, 8.078], [2.59, 8.597, 5.837], [10.284, 9.016, 6.116], [8.441, 7.936, 7.615], [0.482, 0.642, 13.195], [10.062, 1.277, 10.167], [6.064, 0.06, 6.559], [7.864, 3.404, 6.138], [1.165, 8.214, 6.545], [2.559, 4.74, 5.391], [1.379, 4.453, 7.894], [7.449, 1.075, 9.194], [1.698, 9.936, 10.15], [1.242, 4.994, 6.342], [0.971, 6.608, 6.374], [4.396, 10.71, 13.269], [8.867, 9.802, 16.588], [8.834, 0.399, 9.627], [5.611, 10.151, 10.753], [6.93, 4.137, 10.215], [9.262, 3.897, 6.803], [3.867, 6.323, 8.632], [5.354, 8.288, 12.63], [5.434, 0.229, 8.059], [4.122, 8.143, 6.244], [2.772, 7.074, 9.635], [6.134, 4.733, 8.932], [9.126, 5.378, 7.445], [7.634, 10.082, 6.402], [3.843, 5.244, 7.438], [3.343, 2.5, 18.841], [5.008, 7.818, 22.511], [5.006, 10.541, 22.317], [-0.244, 2.579, 18.934], [8.507, 7.817, 22.509], [6.759, 5.331, 24.272], [-0.175, 7.621, 18.904], [8.515, 6.633, 18.872], [8.51, 10.54, 22.318], [-0.244, 2.89, 24.322], [8.507, 4.038, 23.899], [8.399, 5.193, 20.246], [6.728, 2.557, 18.851], [3.256, 5.332, 24.272], [8.505, 2.566, 22.509], [3.279, 8.071, 18.219], [3.256, 8.14, 24.324], [6.757, 2.89, 24.327], [8.501, 10.511, 20.275], [-0.183, 1.236, 20.664], [9.985, 0.418, 16.908], [8.508, 9.287, 23.901], [-0.242, 8.139, 24.324], [-0.242, 0.082, 24.274], [-0.17, 3.209, 16.806], [1.628, 5.126, 20.243], [5.681, 7.686, 16.334], [1.461, 1.242, 18.714], [6.683, 6.414, 20.673], [7.03, 9.216, 19.86], [3.323, 3.885, 20.376], [-0.244, 5.332, 24.272], [1.508, 4.037, 23.898], [4.824, 5.502, 16.535], [3.248, 6.398, 20.694], [0.986, 5.153, 14.297], [6.757, 0.08, 24.274], [5.008, 9.145, 18.453], [7.339, 9.979, 17.04], [8.509, 5.291, 22.314], [1.507, 6.453, 18.627], [1.508, 10.54, 22.317], [5.008, 5.292, 22.316], [5.008, 2.566, 22.512], [3.193, 4.156, 16.143], [5.008, 4.038, 23.899], [6.757, 6.702, 22.798], [-0.447, 5.801, 16.732], [3.29, 9.395, 16.591], [-0.172, 6.491, 20.662], [1.508, 2.566, 22.509], [5.09, 1.292, 18.699], [3.257, 2.89, 24.325], [3.257, 1.451, 22.8], [4.964, 5.223, 20.16], [6.758, 8.139, 24.326], [1.506, 5.291, 22.316], [1.507, 9.287, 23.9], [-0.212, 3.985, 20.332], [3.22, 9.187, 20.128], [-0.244, 6.702, 22.798], [5.008, 9.288, 23.901], [-0.244, 1.451, 22.799], [1.507, 7.818, 22.508], [3.257, 0.081, 24.275], [3.281, 1.182, 20.555], [1.64, 3.802, 18.543], [1.511, 10.307, 20.186], [-0.372, 9.223, 20.141], [6.756, 1.452, 22.8], [3.257, 6.702, 22.798], [5.033, 10.322, 20.129], [4.914, 3.895, 18.349], [8.972, 9.501, 14.982], [8.505, 1.421, 18.856], [6.682, 3.939, 20.308], [3.341, 2.905, 13.664], [8.452, 4.217, 16.424], [8.761, 4.855, 14.278], [0.364, 9.508, 13.075], [3.073, 6.663, 16.622], [5.406, 0.479, 15.93], [4.887, 5.576, 14.601], [1.407, 9.075, 18.363], [6.716, 1.176, 20.673], [3.429, 7.923, 14.318], [6.988, 2.691, 16.754], [1.429, 5.02, 16.618], [1.62, 0.195, 16.592], [4.852, 6.554, 18.557], [1.256, 1.118, 14.513], [3.105, 1.639, 16.799], [6.589, 6.021, 12.828], [6.762, 7.871, 18.032]]}, "run_times": ["melt and quench of 2 cells with the learned potential PET-MAD, 64 runs (166 atoms): 2,533 to 7,048 s each on 4 vCPUs (AMD EPYC, Intel Xeon).", "r²SCAN relaxation, 128 runs (166 atoms): 292 to 1,799 s each on 16 vCPUs (AMD EPYC, Intel Xeon).", "HSE06 single point, 4 runs (166 atoms): 450 to 884 s each on 16 vCPUs (AMD EPYC, Intel Xeon)."]}